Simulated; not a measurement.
{"material": "monolayer GeS on Cd(0001)", "family": "contacts to monolayer semiconductors", "design": {"channel": "GeS", "contact": "Cd", "face": null}, "system": "monolayer GeS on Cd(0001)", "channel": "GeS", "contact": "Cd", "contact_structure": "hcp", "contact_face": "(0001)", "method": "One unstrained sheet on a slab of the contact, relaxed in r²SCAN+rVV10 by our DFT code, with 0.1 eV of Gaussian smearing, from a structure that the learned potential PET-MAD had chosen and relaxed. The free sheet's HSE06 band edges, with spin–orbit shifts from r²SCAN in VASP, are placed by the electrostatic potential at the sheet's innermost atoms. The values are the cells' weighted mean.", "check_against_measurements": {"summary": "Against published spectra of 18 monolayers on clean conductors (such as those of Bruix et al.), hole barriers were 0.20 eV off (root mean square, and 0.64 at worst), and the change from one channel to another 0.13 eV off, while three monolayer transistors' electron barriers (Xing et al. and Liu et al.) were 0.16 to 0.63 eV under the calculated ones. The change from one contact to another is much less sure: in those spectra it was 0.23 eV off, no better than predicting no change (0.20), and in devices, mostly of thicker flakes that were calculated as one sheet, it was 0.34 eV off against 0.42, a gain that rests on one laboratory's series, with only 5 of 14 large calculated changes measured at half their size or more. One more measured contact gave no result, as its relaxation didn't settle. A later comparison, with one spectrum each of MoSSe, WSSe, PtTe₂, phosphorene, arsenene and PbI₂ (such as that of Sakano et al.), was worse: their hole barriers were 0.38 eV off (0.73 for phosphorene), and a change of channel 0.41 eV, against 0.73 for predicting none. Beyond those, only the dichalcogenides of Mo and W, PtSe₂, InSe and GaSe were compared. The other properties, the metallic compounds and most of the other contacts weren't.", "properties": {"electron barrier": {"bar": "missed, with an error of 0.23 eV in a change of contact in spectra, against 0.20 for predicting no change, though it met the bar in devices and, over all the spectra, for a change of channel", "least_change_taken_as_resolved": "0.45 eV"}, "hole barrier": {"bar": "missed, with an error of 0.23 eV in a change of contact in spectra, against 0.20 for predicting no change, though it met the bar in devices and, over all the spectra, for a change of channel", "least_change_taken_as_resolved": "0.45 eV"}}, "failed": {"a barrier's change between two contacts, against spectra": "an error in a change of 0.23 eV, against a bar of 0.40 and 0.20 for predicting no change, though it beat that against devices"}}, "limits": "This is an ideal, clean and static contact to an undoped sheet, unlike a metal that is evaporated straight onto one. The free sheet's edges are moved rigidly, which leaves out the contact's screening of the gap and the mixing of their states. Barriers read from transistors can be far lower. Only pure Fe, Co and Ni have spin, and no charge density wave is looked for, though a contact's free top layer can relax into one. The sheet can shift one thin slab's work function by up to about 0.3 eV.", "definitions": "The electron barrier is the sheet's conduction edge less the Fermi level, and the hole barrier the Fermi level less its valence edge. The spacing is between the two facing planes of atoms. The work of separation parts the two without letting either relax.", "free_sheet": {"structure": "puckered", "lattice_A": [3.532, 4.607], "ionisation_energy_eV": 5.555, "electron_affinity_eV": 3.155}, "values": {"electron_barrier_eV": 0.741, "hole_barrier_eV": 1.659, "work_function_of_slab_underside_eV": 3.889, "vacuum_level_change_on_adding_sheet_eV": 0.111, "rigid_work_of_separation_J_per_m2": 0.497, "spacing_between_outer_planes_A": 3.093}, "cells": [{"contact_thickness": "4 planes", "contact_strains": [0.0012, -0.0027], "area_A2": 195.28, "weight": 0.5, "values": {"electron_barrier_eV": 0.718, "hole_barrier_eV": 1.682, "work_function_of_slab_underside_eV": 3.89, "vacuum_level_change_on_adding_sheet_eV": 0.072, "rigid_work_of_separation_J_per_m2": 0.482, "spacing_between_outer_planes_A": 3.107}, "largest_force_eV_per_A": 0.03, "structure_from_learned_potential": {"cell_A": [[10.597, 0.0, 0.0], [0.0, 18.427, 0.0], [0.0, 0.0, 28.525]], "symbols": ["Ge", "Ge", "S", "S", "Ge", "Ge", "S", "S", "Ge", "Ge", "S", "S", "Ge", "Ge", "S", "S", "Ge", "Ge", "S", "S", "Ge", "Ge", "S", "S", "Ge", "Ge", "S", "S", "Ge", "Ge", "S", "S", "Ge", "Ge", "S", "S", "Ge", "Ge", "S", "S", "Ge", "Ge", "S", "S", "Ge", "Ge", "S", "S", "Cd", "Cd", "Cd", "Cd", "Cd", "Cd", "Cd", "Cd", "Cd", "Cd", "Cd", "Cd", "Cd", "Cd", "Cd", "Cd", "Cd", "Cd", "Cd", "Cd", "Cd", "Cd", "Cd", "Cd", "Cd", "Cd", "Cd", "Cd", "Cd", "Cd", "Cd", "Cd", "Cd", "Cd", "Cd", "Cd", "Cd", "Cd", "Cd", "Cd", "Cd", "Cd", "Cd", "Cd", "Cd", "Cd", "Cd", "Cd", "Cd", "Cd", "Cd", "Cd", "Cd", "Cd", "Cd", "Cd", "Cd", "Cd", "Cd", "Cd", "Cd", "Cd", "Cd", "Cd", "Cd", "Cd", "Cd", "Cd", "Cd", "Cd", "Cd", "Cd", "Cd", "Cd", "Cd", "Cd", "Cd", "Cd", "Cd", "Cd", "Cd", "Cd", "Cd", "Cd", "Cd", "Cd", "Cd", "Cd", "Cd", "Cd", "Cd", "Cd", "Cd", "Cd", "Cd", "Cd", "Cd", "Cd", "Cd", "Cd", "Cd", "Cd", "Cd", "Cd"], "positions_A": [[7.71, 3.182, 18.827], [9.508, 5.48, 21.466], [7.72, 3.896, 21.142], [9.508, 6.102, 19.131], [7.762, 7.726, 18.784], [9.544, 10.099, 21.437], [7.766, 8.516, 21.09], [9.572, 10.781, 19.101], [7.831, 12.411, 18.787], [9.539, 14.724, 21.47], [7.807, 13.1, 21.118], [9.542, 15.42, 19.126], [7.753, 16.972, 18.881], [9.504, 19.351, 21.506], [7.745, 17.748, 21.168], [9.479, 19.987, 19.163], [11.286, 3.089, 18.815], [13.022, 5.528, 21.409], [11.287, 3.895, 21.106], [13.046, 6.184, 19.052], [11.244, 7.742, 18.764], [13.064, 10.11, 21.418], [11.301, 8.502, 21.07], [13.098, 10.807, 19.082], [11.335, 12.386, 18.844], [13.077, 14.749, 21.478], [11.321, 13.14, 21.135], [13.054, 15.44, 19.136], [11.282, 17.057, 18.857], [13.063, 19.295, 21.524], [11.268, 17.732, 21.18], [13.04, 19.905, 19.189], [14.761, 3.1, 18.843], [16.554, 5.511, 21.46], [14.782, 3.918, 21.115], [16.568, 6.142, 19.119], [14.844, 7.78, 18.776], [16.609, 10.132, 21.412], [14.84, 8.527, 21.077], [16.62, 10.84, 19.07], [14.852, 12.462, 18.814], [16.635, 14.692, 21.506], [14.838, 13.132, 21.149], [16.62, 15.353, 19.176], [14.867, 16.975, 18.844], [16.562, 19.336, 21.482], [14.838, 17.7, 21.158], [16.555, 19.982, 19.129], [8.625, 2.078, 15.546], [5.736, 1.398, 15.62], [2.83, 0.733, 15.614], [0.03, -0.052, 16.096], [9.435, 4.995, 15.677], [6.626, 4.238, 15.92], [3.762, 3.56, 16.021], [0.853, 2.864, 15.856], [10.254, 7.836, 15.856], [7.381, 7.108, 15.665], [4.554, 6.356, 15.527], [1.71, 5.666, 15.662], [8.135, 9.928, 15.669], [5.273, 9.206, 16.041], [2.47, 8.514, 15.602], [8.852, 12.79, 15.894], [6.052, 12.021, 15.528], [3.204, 11.334, 15.592], [0.357, 10.68, 15.529], [9.72, 15.574, 15.598], [6.823, 14.916, 15.592], [4.012, 14.124, 15.954], [1.134, 13.463, 16.164], [7.736, 17.721, 16.107], [4.82, 17.036, 15.933], [2.003, 16.244, 15.517], [6.929, 2.599, 12.79], [4.076, 1.89, 12.79], [1.223, 1.181, 12.79], [8.967, 0.472, 12.79], [7.744, 5.434, 12.79], [4.891, 4.725, 12.79], [2.038, 4.016, 12.79], [9.782, 3.307, 12.79], [8.56, 8.268, 12.79], [5.706, 7.56, 12.79], [2.853, 6.851, 12.79], [0.0, 6.142, 12.79], [6.522, 10.395, 12.79], [3.668, 9.686, 12.79], [0.815, 8.977, 12.79], [7.337, 13.23, 12.79], [4.484, 12.521, 12.79], [1.63, 11.812, 12.79], [9.375, 11.103, 12.79], [8.152, 16.064, 12.79], [5.299, 15.356, 12.79], [2.446, 14.647, 12.79], [10.19, 13.938, 12.79], [6.114, 18.191, 12.79], [3.261, 17.482, 12.79], [0.408, 16.773, 12.79], [8.56, 2.126, 9.914], [5.706, 1.417, 9.914], [2.853, 0.709, 9.914], [0.0, 0.0, 9.914], [9.375, 4.961, 9.914], [6.522, 4.252, 9.914], [3.668, 3.544, 9.914], [0.815, 2.835, 9.914], [10.19, 7.796, 9.914], [7.337, 7.087, 9.914], [4.484, 6.378, 9.914], [1.63, 5.67, 9.914], [8.152, 9.922, 9.914], [5.299, 9.213, 9.914], [2.446, 8.505, 9.914], [8.967, 12.757, 9.914], [6.114, 12.048, 9.914], [3.261, 11.34, 9.914], [0.408, 10.631, 9.914], [9.782, 15.592, 9.914], [6.929, 14.883, 9.914], [4.076, 14.174, 9.914], [1.223, 13.466, 9.914], [7.744, 17.718, 9.914], [4.891, 17.009, 9.914], [2.038, 16.301, 9.914], [6.929, 2.599, 7.0], [4.076, 1.89, 7.0], [1.223, 1.181, 7.0], [8.967, 0.472, 7.0], [7.744, 5.434, 7.0], [4.891, 4.725, 7.0], [2.038, 4.016, 7.0], [9.782, 3.307, 7.0], [8.56, 8.268, 7.0], [5.706, 7.56, 7.0], [2.853, 6.851, 7.0], [0.0, 6.142, 7.0], [6.522, 10.395, 7.0], [3.668, 9.686, 7.0], [0.815, 8.977, 7.0], [7.337, 13.23, 7.0], [4.484, 12.521, 7.0], [1.63, 11.812, 7.0], [9.375, 11.103, 7.0], [8.152, 16.064, 7.0], [5.299, 15.356, 7.0], [2.446, 14.647, 7.0], [10.19, 13.938, 7.0], [6.114, 18.191, 7.0], [3.261, 17.482, 7.0], [0.408, 16.773, 7.0]]}, "structure_after_dft": {"cell_A": [[10.597, 0.0, 0.0], [0.0, 18.427, 0.0], [0.0, 0.0, 28.525]], "symbols": ["Ge", "Ge", "S", "S", "Ge", "Ge", "S", "S", "Ge", "Ge", "S", "S", "Ge", "Ge", "S", "S", "Ge", "Ge", "S", "S", "Ge", "Ge", "S", "S", "Ge", "Ge", "S", "S", "Ge", "Ge", "S", "S", "Ge", "Ge", "S", "S", "Ge", "Ge", "S", "S", "Ge", "Ge", "S", "S", "Ge", "Ge", "S", "S", "Cd", "Cd", "Cd", "Cd", "Cd", "Cd", "Cd", "Cd", "Cd", "Cd", "Cd", "Cd", "Cd", "Cd", "Cd", "Cd", "Cd", "Cd", "Cd", "Cd", "Cd", "Cd", "Cd", "Cd", "Cd", "Cd", "Cd", "Cd", "Cd", "Cd", "Cd", "Cd", "Cd", "Cd", "Cd", "Cd", "Cd", "Cd", "Cd", "Cd", "Cd", "Cd", "Cd", "Cd", "Cd", "Cd", "Cd", "Cd", "Cd", "Cd", "Cd", "Cd", "Cd", "Cd", "Cd", "Cd", "Cd", "Cd", "Cd", "Cd", "Cd", "Cd", "Cd", "Cd", "Cd", "Cd", "Cd", "Cd", "Cd", "Cd", "Cd", "Cd", "Cd", "Cd", "Cd", "Cd", "Cd", "Cd", "Cd", "Cd", "Cd", "Cd", "Cd", "Cd", "Cd", "Cd", "Cd", "Cd", "Cd", "Cd", "Cd", "Cd", "Cd", "Cd", "Cd", "Cd", "Cd", "Cd", "Cd", "Cd", "Cd", "Cd", "Cd", "Cd"], "positions_A": [[7.734, 3.212, 18.765], [9.511, 5.468, 21.367], [7.725, 3.874, 21.108], [9.505, 6.114, 19.034], [7.746, 7.745, 18.738], [9.543, 10.113, 21.33], [7.765, 8.511, 21.056], [9.57, 10.789, 18.991], [7.807, 12.427, 18.732], [9.548, 14.727, 21.347], [7.802, 13.101, 21.079], [9.547, 15.42, 19.001], [7.761, 16.997, 18.752], [9.509, 19.332, 21.385], [7.751, 17.725, 21.072], [9.49, 19.978, 19.045], [11.285, 3.115, 18.74], [13.027, 5.493, 21.328], [11.281, 3.864, 21.062], [13.037, 6.164, 18.985], [11.253, 7.768, 18.726], [13.061, 10.11, 21.334], [11.296, 8.498, 21.053], [13.092, 10.8, 18.997], [11.336, 12.418, 18.738], [13.079, 14.752, 21.361], [11.32, 13.136, 21.063], [13.066, 15.434, 19.019], [11.296, 17.08, 18.778], [13.071, 19.291, 21.398], [11.278, 17.713, 21.131], [13.049, 19.914, 19.058], [14.767, 3.144, 18.742], [16.554, 5.487, 21.367], [14.788, 3.884, 21.06], [16.564, 6.138, 19.035], [14.822, 7.795, 18.738], [16.603, 10.123, 21.329], [14.827, 8.51, 21.065], [16.612, 10.817, 18.995], [14.849, 12.458, 18.764], [16.635, 14.71, 21.381], [14.841, 13.132, 21.108], [16.629, 15.354, 19.039], [14.87, 16.995, 18.742], [16.578, 19.323, 21.347], [14.845, 17.688, 21.082], [16.564, 19.998, 18.997], [8.577, 2.124, 15.551], [5.723, 1.417, 15.69], [2.849, 0.724, 15.642], [0.001, -0.001, 15.71], [9.402, 4.986, 15.661], [6.556, 4.262, 15.62], [3.705, 3.561, 15.767], [0.833, 2.86, 15.642], [10.217, 7.814, 15.62], [7.358, 7.101, 15.594], [4.513, 6.376, 15.526], [1.669, 5.683, 15.657], [8.156, 9.931, 15.602], [5.31, 9.215, 15.674], [2.465, 8.512, 15.555], [8.94, 12.768, 15.601], [6.097, 12.046, 15.547], [3.241, 11.327, 15.594], [0.393, 10.634, 15.529], [9.762, 15.578, 15.655], [6.893, 14.888, 15.601], [4.049, 14.161, 15.684], [1.194, 13.454, 15.845], [7.743, 17.722, 15.836], [4.874, 17.021, 15.657], [2.025, 16.283, 15.549], [6.929, 2.599, 12.789], [4.076, 1.89, 12.789], [1.223, 1.181, 12.789], [8.967, 0.472, 12.789], [7.744, 5.434, 12.789], [4.891, 4.725, 12.789], [2.038, 4.016, 12.789], [9.782, 3.307, 12.789], [8.56, 8.268, 12.789], [5.706, 7.56, 12.789], [2.853, 6.851, 12.789], [0.0, 6.142, 12.789], [6.522, 10.395, 12.789], [3.668, 9.686, 12.789], [0.815, 8.977, 12.789], [7.337, 13.23, 12.789], [4.484, 12.521, 12.789], [1.63, 11.812, 12.789], [9.375, 11.103, 12.789], [8.152, 16.064, 12.789], [5.299, 15.356, 12.789], [2.446, 14.647, 12.789], [10.19, 13.938, 12.789], [6.114, 18.191, 12.789], [3.261, 17.482, 12.789], [0.408, 16.773, 12.789], [8.56, 2.126, 10.011], [5.706, 1.417, 10.011], [2.853, 0.709, 10.011], [0.0, 0.0, 10.011], [9.375, 4.961, 10.011], [6.522, 4.252, 10.011], [3.668, 3.544, 10.011], [0.815, 2.835, 10.011], [10.19, 7.796, 10.011], [7.337, 7.087, 10.011], [4.484, 6.378, 10.011], [1.63, 5.67, 10.011], [8.152, 9.922, 10.011], [5.299, 9.213, 10.011], [2.446, 8.505, 10.011], [8.967, 12.757, 10.011], [6.114, 12.048, 10.011], [3.261, 11.34, 10.011], [0.408, 10.631, 10.011], [9.782, 15.592, 10.011], [6.929, 14.883, 10.011], [4.076, 14.174, 10.011], [1.223, 13.466, 10.011], [7.744, 17.718, 10.011], [4.891, 17.009, 10.011], [2.038, 16.301, 10.011], [6.929, 2.599, 7.183], [4.076, 1.89, 7.183], [1.223, 1.181, 7.183], [8.967, 0.472, 7.183], [7.744, 5.434, 7.183], [4.891, 4.725, 7.183], [2.038, 4.016, 7.183], [9.782, 3.307, 7.183], [8.56, 8.268, 7.183], [5.706, 7.56, 7.183], [2.853, 6.851, 7.183], [0.0, 6.142, 7.183], [6.522, 10.395, 7.183], [3.668, 9.686, 7.183], [0.815, 8.977, 7.183], [7.337, 13.23, 7.183], [4.484, 12.521, 7.183], [1.63, 11.812, 7.183], [9.375, 11.103, 7.183], [8.152, 16.064, 7.183], [5.299, 15.356, 7.183], [2.446, 14.647, 7.183], [10.19, 13.938, 7.183], [6.114, 18.191, 7.183], [3.261, 17.482, 7.183], [0.408, 16.773, 7.183]]}}, {"contact_thickness": "5 planes", "contact_strains": [0.0012, -0.0027], "area_A2": 195.28, "weight": 0.5, "values": {"electron_barrier_eV": 0.764, "hole_barrier_eV": 1.636, "work_function_of_slab_underside_eV": 3.888, "vacuum_level_change_on_adding_sheet_eV": 0.149, "rigid_work_of_separation_J_per_m2": 0.512, "spacing_between_outer_planes_A": 3.078}, "largest_force_eV_per_A": 0.014, "structure_from_learned_potential": {"cell_A": [[10.597, 0.0, 0.0], [0.0, 18.427, 0.0], [0.0, 0.0, 31.425]], "symbols": ["Ge", "Ge", "S", "S", "Ge", "Ge", "S", "S", "Ge", "Ge", "S", "S", "Ge", "Ge", "S", "S", "Ge", "Ge", "S", "S", "Ge", "Ge", "S", "S", "Ge", "Ge", "S", "S", "Ge", "Ge", "S", "S", "Ge", "Ge", "S", "S", "Ge", "Ge", "S", "S", "Ge", "Ge", "S", "S", "Ge", "Ge", "S", "S", "Cd", "Cd", "Cd", "Cd", "Cd", "Cd", "Cd", "Cd", "Cd", "Cd", "Cd", "Cd", "Cd", "Cd", "Cd", "Cd", "Cd", "Cd", "Cd", "Cd", "Cd", "Cd", "Cd", "Cd", "Cd", "Cd", "Cd", "Cd", "Cd", "Cd", "Cd", "Cd", "Cd", "Cd", "Cd", "Cd", "Cd", "Cd", "Cd", "Cd", "Cd", "Cd", "Cd", "Cd", "Cd", "Cd", "Cd", "Cd", "Cd", "Cd", "Cd", "Cd", "Cd", "Cd", "Cd", "Cd", "Cd", "Cd", "Cd", "Cd", "Cd", "Cd", "Cd", "Cd", "Cd", "Cd", "Cd", "Cd", "Cd", "Cd", "Cd", "Cd", "Cd", "Cd", "Cd", "Cd", "Cd", "Cd", "Cd", "Cd", "Cd", "Cd", "Cd", "Cd", "Cd", "Cd", "Cd", "Cd", "Cd", "Cd", "Cd", "Cd", "Cd", "Cd", "Cd", "Cd", "Cd", "Cd", "Cd", "Cd", "Cd", "Cd", "Cd", "Cd", "Cd", "Cd", "Cd", "Cd", "Cd", "Cd", "Cd", "Cd", "Cd", "Cd", "Cd", "Cd", "Cd", "Cd", "Cd", "Cd", "Cd", "Cd", "Cd", "Cd", "Cd", "Cd", "Cd", "Cd", "Cd", "Cd"], "positions_A": [[7.709, 3.189, 21.725], [9.51, 5.489, 24.356], [7.722, 3.901, 24.04], [9.514, 6.103, 22.018], [7.768, 7.727, 21.669], [9.55, 10.102, 24.324], [7.771, 8.519, 23.975], [9.578, 10.79, 21.991], [7.839, 12.419, 21.68], [9.544, 14.726, 24.366], [7.81, 13.106, 24.011], [9.544, 15.429, 22.023], [7.755, 16.982, 21.78], [9.504, 19.356, 24.407], [7.748, 17.748, 24.071], [9.478, 19.994, 22.062], [11.288, 3.092, 21.715], [13.029, 5.538, 24.291], [11.291, 3.903, 24.004], [13.052, 6.192, 21.929], [11.246, 7.748, 21.647], [13.067, 10.117, 24.299], [11.307, 8.506, 23.953], [13.102, 10.82, 21.963], [11.338, 12.402, 21.732], [13.081, 14.75, 24.379], [11.326, 13.143, 24.03], [13.055, 15.451, 22.037], [11.283, 17.069, 21.762], [13.063, 19.302, 24.425], [11.268, 17.736, 24.088], [13.041, 19.906, 22.087], [14.763, 3.101, 21.736], [16.556, 5.518, 24.348], [14.785, 3.921, 24.008], [16.57, 6.147, 22.004], [14.85, 7.789, 21.658], [16.617, 10.136, 24.298], [14.845, 8.535, 23.959], [16.625, 10.854, 21.955], [14.856, 12.478, 21.707], [16.638, 14.697, 24.403], [14.842, 13.135, 24.045], [16.622, 15.361, 22.074], [14.868, 16.984, 21.747], [16.565, 19.339, 24.377], [14.838, 17.704, 24.062], [16.558, 19.983, 22.021], [8.626, 2.086, 18.457], [5.733, 1.404, 18.528], [2.828, 0.744, 18.524], [0.027, -0.044, 19.003], [9.432, 5.006, 18.57], [6.632, 4.241, 18.835], [3.763, 3.568, 18.914], [0.851, 2.874, 18.765], [10.248, 7.843, 18.754], [7.374, 7.118, 18.566], [4.553, 6.357, 18.423], [1.706, 5.671, 18.57], [8.118, 9.937, 18.551], [5.259, 9.21, 18.963], [2.464, 8.514, 18.477], [8.835, 12.795, 18.812], [6.033, 12.028, 18.419], [3.191, 11.334, 18.497], [0.343, 10.681, 18.436], [9.708, 15.578, 18.506], [6.812, 14.922, 18.502], [3.998, 14.133, 18.865], [1.123, 13.466, 19.033], [7.731, 17.728, 19.003], [4.812, 17.044, 18.842], [1.993, 16.257, 18.427], [6.929, 2.599, 15.69], [4.076, 1.89, 15.69], [1.223, 1.181, 15.69], [8.967, 0.472, 15.69], [7.744, 5.434, 15.69], [4.891, 4.725, 15.69], [2.038, 4.016, 15.69], [9.782, 3.307, 15.69], [8.56, 8.268, 15.69], [5.706, 7.56, 15.69], [2.853, 6.851, 15.69], [0.0, 6.142, 15.69], [6.522, 10.395, 15.69], [3.668, 9.686, 15.69], [0.815, 8.977, 15.69], [7.337, 13.23, 15.69], [4.484, 12.521, 15.69], [1.63, 11.812, 15.69], [9.375, 11.103, 15.69], [8.152, 16.064, 15.69], [5.299, 15.356, 15.69], [2.446, 14.647, 15.69], [10.19, 13.938, 15.69], [6.114, 18.191, 15.69], [3.261, 17.482, 15.69], [0.408, 16.773, 15.69], [8.56, 2.126, 12.802], [5.706, 1.417, 12.802], [2.853, 0.709, 12.802], [0.0, 0.0, 12.802], [9.375, 4.961, 12.802], [6.522, 4.252, 12.802], [3.668, 3.544, 12.802], [0.815, 2.835, 12.802], [10.19, 7.796, 12.802], [7.337, 7.087, 12.802], [4.484, 6.378, 12.802], [1.63, 5.67, 12.802], [8.152, 9.922, 12.802], [5.299, 9.213, 12.802], [2.446, 8.505, 12.802], [8.967, 12.757, 12.802], [6.114, 12.048, 12.802], [3.261, 11.34, 12.802], [0.408, 10.631, 12.802], [9.782, 15.592, 12.802], [6.929, 14.883, 12.802], [4.076, 14.174, 12.802], [1.223, 13.466, 12.802], [7.744, 17.718, 12.802], [4.891, 17.009, 12.802], [2.038, 16.301, 12.802], [6.929, 2.599, 9.92], [4.076, 1.89, 9.92], [1.223, 1.181, 9.92], [8.967, 0.472, 9.92], [7.744, 5.434, 9.92], [4.891, 4.725, 9.92], [2.038, 4.016, 9.92], [9.782, 3.307, 9.92], [8.56, 8.268, 9.92], [5.706, 7.56, 9.92], [2.853, 6.851, 9.92], [0.0, 6.142, 9.92], [6.522, 10.395, 9.92], [3.668, 9.686, 9.92], [0.815, 8.977, 9.92], [7.337, 13.23, 9.92], [4.484, 12.521, 9.92], [1.63, 11.812, 9.92], [9.375, 11.103, 9.92], [8.152, 16.064, 9.92], [5.299, 15.356, 9.92], [2.446, 14.647, 9.92], [10.19, 13.938, 9.92], [6.114, 18.191, 9.92], [3.261, 17.482, 9.92], [0.408, 16.773, 9.92], [8.56, 2.126, 7.0], [5.706, 1.417, 7.0], [2.853, 0.709, 7.0], [0.0, 0.0, 7.0], [9.375, 4.961, 7.0], [6.522, 4.252, 7.0], [3.668, 3.544, 7.0], [0.815, 2.835, 7.0], [10.19, 7.796, 7.0], [7.337, 7.087, 7.0], [4.484, 6.378, 7.0], [1.63, 5.67, 7.0], [8.152, 9.922, 7.0], [5.299, 9.213, 7.0], [2.446, 8.505, 7.0], [8.967, 12.757, 7.0], [6.114, 12.048, 7.0], [3.261, 11.34, 7.0], [0.408, 10.631, 7.0], [9.782, 15.592, 7.0], [6.929, 14.883, 7.0], [4.076, 14.174, 7.0], [1.223, 13.466, 7.0], [7.744, 17.718, 7.0], [4.891, 17.009, 7.0], [2.038, 16.301, 7.0]]}, "structure_after_dft": {"cell_A": [[10.597, 0.0, 0.0], [0.0, 18.427, 0.0], [0.0, 0.0, 31.425]], "symbols": ["Ge", "Ge", "S", "S", "Ge", "Ge", "S", "S", "Ge", "Ge", "S", "S", "Ge", "Ge", "S", "S", "Ge", "Ge", "S", "S", "Ge", "Ge", "S", "S", "Ge", "Ge", "S", "S", "Ge", "Ge", "S", "S", "Ge", "Ge", "S", "S", "Ge", "Ge", "S", "S", "Ge", "Ge", "S", "S", "Ge", "Ge", "S", "S", "Cd", "Cd", "Cd", "Cd", "Cd", "Cd", "Cd", "Cd", "Cd", "Cd", "Cd", "Cd", "Cd", "Cd", "Cd", "Cd", "Cd", "Cd", "Cd", "Cd", "Cd", "Cd", "Cd", "Cd", "Cd", "Cd", "Cd", "Cd", "Cd", "Cd", "Cd", "Cd", "Cd", "Cd", "Cd", "Cd", "Cd", "Cd", "Cd", "Cd", "Cd", "Cd", "Cd", "Cd", "Cd", "Cd", "Cd", "Cd", "Cd", "Cd", "Cd", "Cd", "Cd", "Cd", "Cd", "Cd", "Cd", "Cd", "Cd", "Cd", "Cd", "Cd", "Cd", "Cd", "Cd", "Cd", "Cd", "Cd", "Cd", "Cd", "Cd", "Cd", "Cd", "Cd", "Cd", "Cd", "Cd", "Cd", "Cd", "Cd", "Cd", "Cd", "Cd", "Cd", "Cd", "Cd", "Cd", "Cd", "Cd", "Cd", "Cd", "Cd", "Cd", "Cd", "Cd", "Cd", "Cd", "Cd", "Cd", "Cd", "Cd", "Cd", "Cd", "Cd", "Cd", "Cd", "Cd", "Cd", "Cd", "Cd", "Cd", "Cd", "Cd", "Cd", "Cd", "Cd", "Cd", "Cd", "Cd", "Cd", "Cd", "Cd", "Cd", "Cd", "Cd", "Cd", "Cd", "Cd", "Cd", "Cd"], "positions_A": [[7.733, 3.22, 21.599], [9.51, 5.471, 24.216], [7.724, 3.881, 23.948], [9.505, 6.113, 21.873], [7.745, 7.737, 21.566], [9.547, 10.122, 24.161], [7.768, 8.525, 23.881], [9.576, 10.799, 21.815], [7.816, 12.437, 21.559], [9.553, 14.734, 24.189], [7.81, 13.114, 23.91], [9.552, 15.438, 21.831], [7.763, 17.011, 21.588], [9.51, 19.342, 24.236], [7.752, 17.738, 23.915], [9.488, 19.988, 21.886], [11.286, 3.114, 21.58], [13.025, 5.503, 24.17], [11.283, 3.874, 23.904], [13.036, 6.172, 21.814], [11.248, 7.765, 21.554], [13.064, 10.12, 24.167], [11.299, 8.511, 23.878], [13.099, 10.816, 21.823], [11.342, 12.43, 21.565], [13.084, 14.762, 24.203], [11.325, 13.149, 23.894], [13.069, 15.448, 21.852], [11.302, 17.095, 21.613], [13.075, 19.297, 24.247], [11.28, 17.727, 23.972], [13.05, 19.917, 21.898], [14.764, 3.147, 21.581], [16.553, 5.492, 24.217], [14.786, 3.895, 23.902], [16.562, 6.14, 21.875], [14.825, 7.796, 21.564], [16.607, 10.134, 24.162], [14.831, 8.524, 23.89], [16.618, 10.834, 21.82], [14.856, 12.476, 21.59], [16.644, 14.72, 24.222], [14.848, 13.148, 23.941], [16.636, 15.364, 21.872], [14.876, 17.0, 21.581], [16.578, 19.329, 24.197], [14.849, 17.697, 23.924], [16.563, 20.007, 21.833], [8.59, 2.12, 18.431], [5.727, 1.42, 18.562], [2.848, 0.737, 18.488], [0.007, -0.004, 18.557], [9.405, 4.99, 18.491], [6.566, 4.259, 18.476], [3.713, 3.565, 18.635], [0.836, 2.866, 18.544], [10.223, 7.816, 18.504], [7.36, 7.108, 18.485], [4.521, 6.378, 18.391], [1.674, 5.682, 18.499], [8.152, 9.935, 18.43], [5.299, 9.223, 18.52], [2.464, 8.514, 18.394], [8.93, 12.772, 18.471], [6.092, 12.05, 18.424], [3.237, 11.332, 18.469], [0.392, 10.638, 18.382], [9.755, 15.579, 18.549], [6.885, 14.903, 18.451], [4.044, 14.17, 18.514], [1.188, 13.456, 18.67], [7.742, 17.726, 18.686], [4.864, 17.036, 18.556], [2.019, 16.288, 18.434], [6.929, 2.599, 15.636], [4.076, 1.89, 15.636], [1.223, 1.181, 15.636], [8.967, 0.472, 15.636], [7.744, 5.434, 15.636], [4.891, 4.725, 15.636], [2.038, 4.016, 15.636], [9.782, 3.307, 15.636], [8.56, 8.268, 15.636], [5.706, 7.56, 15.636], [2.853, 6.851, 15.636], [0.0, 6.142, 15.636], [6.522, 10.395, 15.636], [3.668, 9.686, 15.636], [0.815, 8.977, 15.636], [7.337, 13.23, 15.636], [4.484, 12.521, 15.636], [1.63, 11.812, 15.636], [9.375, 11.103, 15.636], [8.152, 16.064, 15.636], [5.299, 15.356, 15.636], [2.446, 14.647, 15.636], [10.19, 13.938, 15.636], [6.114, 18.191, 15.636], [3.261, 17.482, 15.636], [0.408, 16.773, 15.636], [8.56, 2.126, 12.853], [5.706, 1.417, 12.853], [2.853, 0.709, 12.853], [0.0, 0.0, 12.853], [9.375, 4.961, 12.853], [6.522, 4.252, 12.853], [3.668, 3.544, 12.853], [0.815, 2.835, 12.853], [10.19, 7.796, 12.853], [7.337, 7.087, 12.853], [4.484, 6.378, 12.853], [1.63, 5.67, 12.853], [8.152, 9.922, 12.853], [5.299, 9.213, 12.853], [2.446, 8.505, 12.853], [8.967, 12.757, 12.853], [6.114, 12.048, 12.853], [3.261, 11.34, 12.853], [0.408, 10.631, 12.853], [9.782, 15.592, 12.853], [6.929, 14.883, 12.853], [4.076, 14.174, 12.853], [1.223, 13.466, 12.853], [7.744, 17.718, 12.853], [4.891, 17.009, 12.853], [2.038, 16.301, 12.853], [6.929, 2.599, 10.086], [4.076, 1.89, 10.086], [1.223, 1.181, 10.086], [8.967, 0.472, 10.086], [7.744, 5.434, 10.086], [4.891, 4.725, 10.086], [2.038, 4.016, 10.086], [9.782, 3.307, 10.086], [8.56, 8.268, 10.086], [5.706, 7.56, 10.086], [2.853, 6.851, 10.086], [0.0, 6.142, 10.086], [6.522, 10.395, 10.086], [3.668, 9.686, 10.086], [0.815, 8.977, 10.086], [7.337, 13.23, 10.086], [4.484, 12.521, 10.086], [1.63, 11.812, 10.086], [9.375, 11.103, 10.086], [8.152, 16.064, 10.086], [5.299, 15.356, 10.086], [2.446, 14.647, 10.086], [10.19, 13.938, 10.086], [6.114, 18.191, 10.086], [3.261, 17.482, 10.086], [0.408, 16.773, 10.086], [8.56, 2.126, 7.263], [5.706, 1.417, 7.263], [2.853, 0.709, 7.263], [0.0, 0.0, 7.263], [9.375, 4.961, 7.263], [6.522, 4.252, 7.263], [3.668, 3.544, 7.263], [0.815, 2.835, 7.263], [10.19, 7.796, 7.263], [7.337, 7.087, 7.263], [4.484, 6.378, 7.263], [1.63, 5.67, 7.263], [8.152, 9.922, 7.263], [5.299, 9.213, 7.263], [2.446, 8.505, 7.263], [8.967, 12.757, 7.263], [6.114, 12.048, 7.263], [3.261, 11.34, 7.263], [0.408, 10.631, 7.263], [9.782, 15.592, 7.263], [6.929, 14.883, 7.263], [4.076, 14.174, 7.263], [1.223, 13.466, 7.263], [7.744, 17.718, 7.263], [4.891, 17.009, 7.263], [2.038, 16.301, 7.263]]}}], "run_times": ["starting structure from the learned potential PET-MAD, 2 runs (152 to 178 atoms): 54 to 76 s each on 16 vCPUs (AMD EPYC).", "r²SCAN+rVV10 relaxation in our DFT code, 2 runs (152 to 178 atoms): 1,229 to 4,064 s each on 60 vCPUs (AMD EPYC).", "r²SCAN+rVV10 single point in our DFT code, 2 runs (152 to 178 atoms): 324 to 370 s each on 60 vCPUs (AMD EPYC).", "r²SCAN+rVV10 single points on the whole and its two parts in our DFT code, 2 runs (152 to 178 atoms): 846 to 1,010 s each on 60 vCPUs (AMD EPYC, Intel Xeon)."]}